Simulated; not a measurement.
{"formula": "Ba3B2N4", "space_group": "P2_12_12_1", "property": "Pockels effect", "method": {"name": "r²SCAN perturbation theory for χ⁽²⁾, the Raman tensors, the Born charges and the vibrations at Γ, in a clamped cell at 0 K and at low optical frequency", "program": "The DFT code, with our own scripts for combining those by Veithen, Gonze and Ghosez's formula", "known_error": "In our tests on ten bulk crystals with gaps over 1.5 eV in r²SCAN, a main entry was typically 16% from the measured one and 0.6 to 1.3 times it, but three or four times off against films of AlN and GaN, and other entries were rougher."}, "notes": ["r is in Voigt's notation, with x, y and z along a, b and c. Symmetry gives the entries that aren't listed, and all change sign in the inverted crystal.", "Each largest value is over all polarisations of the light and directions of the field. The field's sense, which isn't given, is the one that makes r positive, and its parts' signs follow that.", "A field E changes the refractive index n by −n³rE/2.", "The remaining notes are on the crystal's structure and ground state.", "The gap in r²SCAN is typically 20 to 30% too narrow, by our tests."], "structure": {"cell": {"a": 4.261, "b": 11.063, "c": 14.795}, "sites": [["Ba", "4a", 0.0982, 0.1878, 0.386], ["Ba", "4a", 0.1488, 0.4628, 0.8296], ["Ba", "4a", 0.2263, 0.345, 0.093], ["B", "4a", 0.0952, 0.0002, 0.0209], ["B", "4a", 0.234, 0.1421, 0.7614], ["N", "4a", 0.0678, 0.3995, 0.4954], ["N", "4a", 0.0912, 0.2466, 0.7422], ["N", "4a", 0.148, 0.9662, 0.2839], ["N", "4a", 0.2142, 0.1112, 0.0367]], "relaxed_in": "r²SCAN", "starting_structure": "a measured one from the Crystallography Open Database"}, "values": {"largest_r_pm_per_V": 0.83, "largest_n3r_pm_per_V": 6.72, "largest_n3r_over_the_permittivity_along_the_field_pm_per_V": 0.43, "of_the_largest_r": {"light_polarised": "at θ = 45° from z and φ = 0° from x", "field": "along b", "electrons_part_pm_per_V": 0.01, "ions_part_pm_per_V": 0.82, "clamped_permittivity_along_the_field": 15.7, "vibrations_that_give_most": [{"frequency_cm-1": 173, "part_pm_per_V": 0.52, "kinetic_energy": "80% on N and 12% on B"}, {"frequency_cm-1": 177, "part_pm_per_V": -0.36, "kinetic_energy": "79% on N and 12% on B"}, {"frequency_cm-1": 131, "part_pm_per_V": 0.33, "kinetic_energy": "64% on N, 21% on Ba and 15% on B"}]}, "r_pm_per_V": {"r52": -0.83, "r63": -0.35, "r41": -0.17}, "electrons_parts_pm_per_V": {"r52": -0.01, "r63": -0.01, "r41": -0.01}, "ions_parts_pm_per_V": {"r52": -0.82, "r63": -0.34, "r41": -0.16}, "refractive_indices_for_light_polarised": {"along a": 2.021, "along b": 2.128, "along c": 1.994}}, "ground_state": {"method": "r²SCAN", "program": "dft", "energy_above_hull_meV_per_atom": 0, "magnetic_order": "none"}, "notes_on_the_results": {"notes": ["The electrons' response keeps r²SCAN's own gap, which is about 2.9 eV on its k-mesh, though a mesh can miss the band edges. The cell is clamped, as above its acoustic resonances, so the part that a piezoelectric strain adds is left out.", "An assumed error of 0.06 eV/Å² in the force constants could change the largest r by about 0.10 pm/V.", "The product n³r is largest for about the same light and field as r.", "The ratio of n³r to the clamped permittivity along the field is largest for about the same light and field as r."]}, "run_times": {"this_property": ["r²SCAN DFPT Raman tensors and χ⁽²⁾ with their ground state (36 atoms, 6 k-points, 20-point k-mesh for the density and further k-points of its own for the field's response): 4.4 min on 16 vCPUs (AMD EPYC).", "r²SCAN DFPT Γ-point phonons, permittivity and Born charges with their ground state (36 atoms, 12 k-points, further k-points of its own for the field's response): 8 s on one H100 GPU.", "Together these used 70 vCPU-minutes and 8 s of an H100."]}}